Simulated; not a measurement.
{"formula": "YScN2", "space_group": "P4/mmm", "property": "dielectric response", "method": {"name": "r²SCAN perturbation theory, at 0 K", "program": "dft", "known_error": "In our tests against measurements, in r²SCAN, electronic permittivities over 5, in transition metals' compounds, were typically 16% too high (12 crystals)."}, "notes": ["In our tests on crystals that have gaps under 1.5 eV and no Pb or Bi, the electronic permittivity was up to 40% off.", "The indices and the reflectance, at normal incidence, hold well below the gap and above the vibrations, and the polarisability is by Clausius and Mossotti's relation. A single permittivity is a mean over directions, and the single index and the reflectance follow from the mean electronic permittivity. The principal indices are listed lowest first, and the birefringence is their spread.", "Tensors have x along a and y in the plane of a and b, and a Born tensor is that of the atom at its site's listed position, with a row for each direction of the field. An element's sites are numbered in the structure's order.", "The listed frequencies are harmonic, at Γ and transverse, with each degenerate set given once, and a negative one is imaginary. Stability away from Γ wasn't calculated."], "caution": "Some of these results are doubtful; see the notes after them.", "structure": {"cell": {"a": 3.34, "c": 4.71}, "sites": [["Y", "1a", 0, 0, 0], ["Sc", "1d", 0.5, 0.5, 0.5], ["N", "1b", 0, 0, 0.5], ["N", "1c", 0.5, 0.5, 0]], "relaxed_in": "r²SCAN", "starting_structure": "a calculated one from the Open Quantum Materials Database"}, "values": {"static_permittivity": null, "electronic_permittivity": 10.5, "ionic_permittivity": null, "refractive_index": 3.23, "principal_refractive_indices": [3.213, 3.213, 3.278], "birefringence": 0.064, "reflectance_below_the_gap": 0.278, "electronic_polarisability_Å3_per_formula_unit": 9.52, "static_permittivity_tensor": null, "electronic_permittivity_tensor": [[10.3, 0, 0], [0, 10.3, 0], [0, 0, 10.7]], "born_charges_e": [{"site": "Y", "mean": 4.34, "tensor": [[4.38, 0, 0], [0, 4.38, 0], [0, 0, 4.27]]}, {"site": "Sc", "mean": 4.25, "tensor": [[4.16, 0, 0], [0, 4.16, 0], [0, 0, 4.43]]}, {"site": "N1", "mean": -4.27, "tensor": [[-4.44, 0, 0], [0, -4.44, 0], [0, 0, -3.92]]}, {"site": "N2", "mean": -4.33, "tensor": [[-4.11, 0, 0], [0, -4.11, 0], [0, 0, -4.78]]}], "infrared_active_frequencies_cm-1": [-142, -100, 219, 313, 393, 535], "permittivity_that_each_adds": null, "other_optical_frequencies_cm-1": [], "highest_polar_longitudinal_frequency_cm-1": 621}, "ground_state": {"method": "r²SCAN", "program": "dft", "energy_above_hull_meV_per_atom": 97, "magnetic_order": "none"}, "notes_on_the_results": {"notes": ["The least direct gap is only 0.43 eV in r²SCAN, whose gaps are usually too narrow, so the electronic permittivity and the figures that grow with it may be too large. In our tests r²SCAN's ε∞ was 7% above measurement in GaAs, but 29% in Cu₂O, whose band edge has d states.", "The static permittivity is too unsure to count as a result. A vibration at Γ is imaginary, at 142i cm⁻¹, so in r²SCAN the crystal would distort, unless zero-point motion or heat holds it. The ions' response holds only at a minimum. Moving the atoms along the vibration at 142i cm⁻¹ would lower the space group to P4mm. From the electrons and the real vibrations alone, the static permittivity would be 20.7 in the plane of a and b and 15.8 along c, with a mean of 19.1. That leaves out a polar vibration that came out imaginary or at zero, so a real crystal's value may be far higher for a field along that vibration's dipole.", "The lowest optical vibration's kinetic energy is 70% N and 30% Sc, and the highest one's 94% N.", "By site, the lowest vibration's kinetic energy is 66% N2 and 30% Sc.", "The structure's symmetry forbids piezoelectricity.", "The remaining notes are on the crystal's structure and ground state.", "Another structure of this formula, one from the Materials Project in space group R-3m, lies 39 meV per atom below the crystal.", "In r²SCAN, a gap as narrow as this crystal's is often half the real one, or less."]}, "run_times": {"this_property": ["r²SCAN DFPT Γ-point phonons, permittivity and Born charges with their ground state (4 atoms, 720 k-points, further k-points of its own for the field's response): 18 s on 16 vCPUs (AMD EPYC)."]}}